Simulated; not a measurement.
{"formula": "SnNb2O6", "space_group": "C2/c", "property": "point defect", "of": {"defect": "W on Nb's site"}, "method": {"name": "DD-RSH-CAM supercell at one k-point, with the atoms held where r²SCAN left them after a search in PBEsol, and corrected for its size", "program": "VASP 6.6.1, with our DFT code for the band gap and the permittivities, and pydefect 0.10.1 for the correction", "known_error": "Seventeen donors' levels were 0.19 eV from measured ones on average, but the six deeper than 0.1 eV were 0.4 off and the worst 1.7."}, "notes": ["Charges from +1 to −3 were calculated, in a supercell of 72 atoms whose images lie 10.4 Å apart. There, at one mean-value k-point, away from Γ, VASP relaxed 19 defect structures with PBEsol, and then, with r²SCAN, the best at each charge that the defect held. A relaxation stops, often at its first step in the second functional, once it is predicted to gain under 4 meV more in the first or 8 meV in the second, and that gain is counted. One that runs out of steps may have up to 50 meV left. The size correction (after Kumagai and Oba) uses a static permittivity of 20 to over 200 by axis.", "The remaining notes are on the crystal's structure and ground state.", "The gap in r²SCAN is typically 20 to 30% too narrow, by our tests."], "caution": "Some of these results are doubtful; see the notes after them.", "values": {"stable_charges": null, "transition_levels": null}, "structure": {"cell": {"a": 17.168, "b": 4.892, "c": 5.586, "beta": 91.4}, "sites": [["Sn", "4e", 0, 0.2273, 0.25], ["Nb", "8f", 0.1699, 0.2407, 0.6749], ["O", "8f", 0.0729, 0.0804, 0.5931], ["O", "8f", 0.1435, 0.4605, 0.9267], ["O", "8f", 0.2192, 0.0607, 0.3508]], "relaxed_in": "r²SCAN", "starting_structure": "a measured one from the Crystallography Open Database"}, "ground_state": {"method": "r²SCAN", "program": "our DFT code", "energy_above_hull_meV_per_atom": 0, "magnetic_order": "none"}, "notes_on_the_results": {"notes": ["VASP then ran DD-RSH-CAM on five of the defect's structures and on the perfect cell, with the atoms held. Those are the states that were stable in r²SCAN or might become so, and the hybrid hasn't tested any other charge. The valence-band top is the perfect cell's highest level, moved by r²SCAN's step from its k-point to the true top, and the gap of 2.8 eV is DD-RSH-CAM's by our DFT code. These values leave out spin–orbit coupling, which hardly changes the ground state's gap. DD-RSH-CAM's share of exact exchange falls from 100% at short range to 16% at long range, which is the inverse of the crystal's electronic permittivity, and is half way between at 0.4 Å. Where a band edge is made of d levels whose shell isn't full, DD-RSH-CAM's gap can be far too wide: by 1 to 3 eV in the monoxides from MnO to NiO (Liu et al., 2020, J. Phys.: Condens. Matter 32, 015502). In our tests it is 0.7 eV too wide in TiO₂, whose shell is empty, and in LiCoO₂, whose cobalt has no moment, it is 6.5 eV where HSE06 gives 4.2.", "Its levels in DD-RSH-CAM aren't settled, since at a charge of −1 a carrier has a wide orbital, which in so small a cell gains up to 0.3 eV too much by exchange with itself.", "Counting from the valence-band top, the study from r²SCAN's energies, in HSE06's gap of 2.5 eV, has (+1/0) at 1.89 eV. That puts (+1/0) 0.61 eV below HSE06's conduction-band bottom.", "These further numbers aren't settled. By DD-RSH-CAM's own states, at +1, 0, −1 and −3, (+1/0) lies 0.91 eV below the conduction-band bottom, and (0/−1) lies 0.30 eV below the conduction-band bottom. The energy of so spread an electron depends on the cell. At its one k-point, the perfect crystal's lowest empty level lies 0.00 eV above the conduction-band bottom, and the electron gains up to 0.30 eV by exchange with itself."]}, "run_times": {"this_property": ["Our DFT code, r²SCAN DFPT permittivity and Born charges with their ground state (18 atoms, 72 k-points, 72-point k-mesh for the density and further k-points of its own for the field's response): 16 s on 16 vCPUs (AMD EPYC).", "Our DFT code, RPA@r²SCAN dielectric matrix at one q-point with its ground state (18 atoms, 6 k-points, 978 empty bands, 150 eV screening cutoff): 25 s on 16 vCPUs (AMD EPYC).", "Our DFT code, DD-RSH-CAM single point (18 atoms, 36 k-points): 41 s on 16 vCPUs (AMD EPYC).", "Our DFT code, DD-RSH-CAM's screened stand-in single point with band energies (18 atoms, 36 k-points, bands at 3 k-points): 88 s on 16 vCPUs (AMD EPYC).", "Our DFT code, r²SCAN single point (18 atoms, 36 k-points): 10 s on 4 vCPUs (Intel Xeon Platinum 8488C).", "Our DFT code, HSE06 single point with band energies (18 atoms, 36 k-points, bands at 3 k-points): 58 s on 16 vCPUs (AMD EPYC).", "Our DFT code, r²SCAN single point with band energies (18 atoms, 100 k-points, bands at 4 k-points): 18 s on 4 vCPUs (AMD EPYC 9R45).", "Our DFT code, r²SCAN DFPT Γ-point phonons, permittivity and Born charges with their ground state (18 atoms, 72 k-points, 72-point k-mesh for the density and further k-points of its own for the field's response): 53 s on 16 vCPUs (Intel Xeon).", "Our DFT code, r²SCAN DFPT Γ-point phonons with their ground state (18 atoms, 270 k-points): 3.0 min on 16 vCPUs (Intel Xeon).", "pydefect, finite-size charge corrections, 32 runs: 2 to 4 s each on 4 vCPUs, summing to 76 s.", "Its runs, timed or not, include those on the perfect crystal, and the semilocal search for the defect's structures."]}}